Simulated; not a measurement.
{"formula": "AuF5", "space_group": "C2/c", "property": "electric field gradients and quadrupole couplings", "method": {"name": "r²SCAN+rVV10", "program": "dft", "known_error": "These runs use the DFT code's usual PAW data, as the ground state did."}, "notes": ["The gradients are for atoms at rest. Vzz is the tensor's principal value of largest size. A coupling is the size of eQVzz/h, for the isotope's tabulated quadrupole moment Q (Stone, IAEA, INDC(NDS)-0833, 2021). A site's number counts its element's sites in the structure's order.", "Spin–orbit coupling is left out, which can move the gradients at and beside Au. In our tests it moved some heavy elements' by next to nothing, and Bi's in Bi₂Se₃ by over half.", "The gradients are those of the magnetic state, whose order, uneven filling of the orbitals or slight distortion can give a site a gradient or an asymmetry that the structure's symmetry forbids. Where it makes a site's atoms differ, the largest is given. An NQR line leaves out the hyperfine field of that order, which would split it.", "The remaining notes are on the crystal's structure and ground state.", "Without a U, r²SCAN+rVV10 can turn an insulating oxide or halide with moments into a metal.", "r²SCAN+rVV10 can give a metal moments that are too large, or that the real one lacks, and can choose the wrong order."], "caution": "Some of these results are doubtful; see the notes after them.", "values": {"sites": {"Au": {"Vzz_1e21_V_per_m2": 12.6, "asymmetry": 0.18, "Vzz_axis": "towards a neighbouring F", "isotope": "197Au", "quadrupole_coupling_size_MHz": 166, "highest_NQR_line_MHz": 83.7}, "F1": {"Vzz_1e21_V_per_m2": 35.6, "asymmetry": 0.05}, "F2": {"Vzz_1e21_V_per_m2": 25.9, "asymmetry": 0.3}, "F3": {"Vzz_1e21_V_per_m2": 26.4, "asymmetry": 0.26}}}, "structure": {"cell": {"a": 7.386, "b": 6.37, "c": 7.999, "beta": 119.98}, "sites": [["Au", "4a", 0, 0, 0], ["F", "4e", 0, 0.0533, 0.25], ["F", "8f", 0.0613, 0.2855, -0.0153], ["F", "8f", 0.2117, 0.4342, 0.3592]], "relaxed_in": "r²SCAN+rVV10", "starting_structure": "a calculated one from the Alexandria database"}, "ground_state": {"method": "r²SCAN+rVV10", "program": "dft", "energy_above_hull_meV_per_atom": 85, "magnetic_order": "ferromagnetic", "kind_of_order_is_decided_in_this_method": false}, "notes_on_the_results": {"notes": ["At Au, a coarser mesh of k-points changes the gradient by 16%.", "By Löwdin's projections in the DFT code, Au's d orbitals hold 8.29 electrons, and dxy + dx²−y² − (dxz + dyz)/2 − dz² is −0.20, with z along the axis of Vzz. These counts move charge from anions to cations, so they compare only between sites with like neighbours, and to about 0.03 electron. A positive imbalance makes Vzz more positive, but uneven p orbitals, which aren't counted, often outweigh it.", "The gradient at Au is less sure than the known error says. Those of linear gold(I) were 11 to 38% too small, and those of square-planar gold(III) up to 1.9 mm/s off, most of all where the measured one is near zero.", "At F1, F2 and F3, a coarser mesh of k-points may change the gradient by up to a quarter, or by 0.04 × 10²¹ V/m² where it is small.", "The remaining notes are on the crystal's structure and ground state.", "The crystal lies 85 meV per atom above another structure of this formula, one built by analogy with a form of PtF₅, in space group P2_1/c.", "Another structure of this formula, a measured one (COD 1510145) in space group Pnma, lies 74 meV per atom below the crystal.", "The magnetic order is undecided, since the lowest states are too close to rank with confidence.", "Spin–orbit coupling takes the ground state's density of states at the Fermi level from 0.47 to 0.59 per eV per atom."]}, "run_times": {"this_property": ["r²SCAN+rVV10 single point with electric field gradients (12 atoms, 1,296 k-points, spin-polarised): 33 s on 16 vCPUs (Intel Xeon).", "r²SCAN+rVV10 single point with electric field gradients on a coarser k-mesh as a check (12 atoms, 600 k-points, spin-polarised): 51 s on 16 vCPUs (Intel Xeon).", "r²SCAN+rVV10 single point (12 atoms, 600 k-points, spin-polarised): 33 s on 16 vCPUs (AMD EPYC).", "Together these used 31 vCPU-minutes."]}}